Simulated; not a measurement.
{"formula": "Ag2SnSiTe4", "space_group": "Fmm2", "property": "surface energy and band edges", "of": {"face": "(1 1 0)", "termination": "Te, with Te at 0.20 Å and Ag2SnSi at 1.56 Å beneath it as cut"}, "method": {"name": "r²SCAN+rVV10 on a slab, with HSE06 for the band edges that are marked so", "program": "dft", "known_error": "In our tests on ten faces, ionisation energies were on average 0.4 eV off in HSE06 and 0.8 in r²SCAN, and up to 1.1 and 1.7 too low (MgO), and seven faces' affinities 0.3 and 0.4 eV off on average, and up to 0.9 and 1.2; the surface energy is untested."}, "notes": ["The cut parts a slightly buckled plane of atoms, and a face that ends in the whole plane can have very different values.", "The cut breaks 5.2 Ag–Te (2.80 to 2.81 Å) and 5.2 Sn–Te (2.99 to 3.02 Å) bonds per nm², for the two new faces together.", "The slab is bare and stoichiometric. A learned potential (PET-OMat) chose its cut and starting positions, from which r²SCAN+rVV10 relaxed it, with its middle held. A reconstruction may have been missed.", "The values leave out spin–orbit coupling.", "The remaining notes are on the crystal's structure and ground state.", "r²SCAN+rVV10 puts Cu's and Ag's filled d levels too high, so such a compound's gap is typically 0.6 to 1.1 eV too narrow, and can close."], "caution": "Some of these results are doubtful; see the notes after them.", "values": {"surface_energy_J_per_m2": 0.33, "ionisation_energy_eV": 4.96, "electron_affinity_eV": 4.49, "ionisation_energy_hse06_eV": 5.11, "electron_affinity_hse06_eV": 4.38, "gap_at_face_eV": 0.47, "tensile_surface_stress_averaged_over_directions_N_per_m": 0.3, "outer_atoms_move_out_from_slab_middle_A": {"Te": -0.48}}, "structure": {"cell": {"a": 8.393, "b": 10.128, "c": 11.712}, "sites": [["Ag", "8b", 0.25, 0.25, 0], ["Sn", "4a", 0, 0, 0.2207], ["Si", "4a", 0, 0, 0.7647], ["Te", "8c", 0, 0.2112, 0.6557], ["Te", "8d", 0.2421, 0, 0.8972]], "relaxed_in": "r²SCAN+rVV10", "starting_structure": "a calculated one from the Alexandria database", "slab": {"atoms": 96, "thickness_A": 19.4, "surface_cell": {"a": 11.71, "b": 13.15, "gamma": 90.0}}}, "ground_state": {"method": "r²SCAN+rVV10", "program": "dft", "energy_above_hull_meV_per_atom": 71, "magnetic_order": "none"}, "notes_on_the_results": {"notes": ["Relaxing forms new Ag–Te bonds of 2.77 Å in place of severed ones.", "It moves Ag atoms by up to 1.9 Å, so the values are of a face that has rearranged, and may no longer end as it was cut."]}, "run_times": {"this_property": ["The learned potential PET-OMat, first guess at the structure, which DFT may not use (8 atoms): 7 s on 4 vCPUs (Intel Xeon).", "The learned potential PET-OMat, screening and relaxations of candidate slabs, 3 runs (at most 128 atoms): from 55 s (1 face) to 5.4 min (13 faces) on 16 vCPUs, summing to 8.3 min.", "r²SCAN+rVV10 single point, 15 runs: from 20 s (16 atoms, 90 k-points) to 5.1 min (64 atoms, 45 k-points, cell with vacuum) on 16 vCPUs, summing to 21 min.", "r²SCAN+rVV10 single point, 2 runs: 22 s (8 atoms, 150 k-points) and 1.8 min (24 atoms, 9 k-points, cell with vacuum) on 4 vCPUs.", "r²SCAN+rVV10 relaxation in a fixed cell, 6 runs (cell with vacuum): from 50 s (24 atoms, 16 k-points, 8 steps) to 3.4 min (96 atoms, 4 k-points, 9 steps) on 16 vCPUs, summing to 11 min.", "r²SCAN+rVV10 single point with band energies, 2 runs (cell with vacuum): 56 s (32 atoms, 25 k-points, bands at 20 k-points) and 4.8 min (96 atoms, 9 k-points, bands at 12 k-points) on 16 vCPUs (AMD EPYC).", "r²SCAN+rVV10 single point with band energies, 2 runs (8 atoms, bands at 1 k-point): 13 s (4×4×4 k-mesh) and 16 s (105 k-points) on 4 vCPUs (AMD EPYC).", "HSE06 single point with band energies (8 atoms, 4×4×4 k-mesh, bands at 3 k-points): 51 s on 16 vCPUs (AMD EPYC).", "HSE06 single point (8 atoms, 4×4×4 k-mesh): 62 s on 16 vCPUs (AMD EPYC).", "HSE06 single point, 2 runs (cell with vacuum): 70 s (24 atoms, 9 k-points) and 8.0 min (64 atoms, 4 k-points) on 16 vCPUs (AMD EPYC).", "Together these used 15 vCPU-hours.", "These runs were for 4 cuts of its faces together."]}}